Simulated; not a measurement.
{"formula": "Co3Mn3Sn2O16", "space_group": "Cm", "property": "refractive index and optical absorption", "method": {"name": "r²SCAN+U by independent particles, moved to HSE06's gap, without excitons, local fields, phonons or spin–orbit coupling", "program": "dft", "known_error": "We have no test on magnets, and in our tests on 54 other crystals with direct gaps over 1.2 eV, it missed the refractive index measured below the gap by 3% on average."}, "notes": ["In a magnet one shift for all transitions is crude, and those within an ion's own shell, which colour many such crystals, are missing.", "The onsets share the error of HSE06's gap. In our tests on 44 magnetic insulators of 3d metals, HSE06 missed the measured gap, mostly an edge of absorption, by 0.7 eV on average, and was usually too wide.", "The remaining notes are on the crystal's structure and ground state.", "In our tests on oxides, the gap in r²SCAN with a U missed measured ones by 0.5 eV on average, and was about as often too wide as too narrow.", "r²SCAN+U can choose the wrong magnetic order, or give one to a crystal that really has none."], "values": {"refractive_index_at_long_wavelengths": 2.5, "electronic_permittivity": 6.23, "refractive_index_at_589_nm": 2.71, "refractive_index_at_589_nm_by_polarisation": {"at 15° from c": 2.5, "at 16° from a": 2.81, "along b": 2.81}, "birefringence_at_long_wavelengths": 0.236, "birefringence_at_589_nm": 0.312, "abbe_number": null, "onset_of_direct_absorption_at_1_per_μm_eV": 2.74, "onset_above_band_gap_eV": 0.04, "onset_of_direct_absorption_at_10_per_μm_eV": 2.94, "direct_absorption_at_589_nm_per_μm": 0, "efficiency_of_an_ideal_solar_cell_0.5_μm_thick_by_direct_absorption_percent": 8.0}, "structure": {"cell": {"a": 9.789, "b": 5.664, "c": 9.29, "beta": 90.96}, "sites": [["Co", "2a", 0, 0, 0], ["Co", "4b", 0.0834, 0.2509, 0.4992], ["Mn", "2a", 0.335, 0, 0.4955], ["Mn", "4b", 0.2508, 0.2516, 0.9959], ["Sn", "2a", 0.5018, 0, 0.2204], ["Sn", "2a", 0.8351, 0, 0.7184], ["O", "2a", 0.0096, 0, 0.6008], ["O", "2a", 0.1657, 0, 0.3954], ["O", "2a", 0.1659, 0, 0.8952], ["O", "2a", 0.3265, 0, 0.1066], ["O", "2a", 0.5007, 0, 0.603], ["O", "2a", 0.6506, 0, 0.3883], ["O", "2a", 0.6831, 0, 0.8785], ["O", "2a", 0.8337, 0, 0.1027], ["O", "4b", 0.0876, 0.2371, 0.1038], ["O", "4b", 0.2456, 0.2373, 0.6043], ["O", "4b", 0.411, 0.2762, 0.8834], ["O", "4b", 0.4272, 0.2271, 0.382]], "relaxed_in": "r²SCAN+U (U = 2.3 eV on Co and 1.7 eV on Mn)", "starting_structure": "a calculated one from the Alexandria database"}, "ground_state": {"method": "r²SCAN+U", "program": "dft", "energy_above_hull_meV_per_atom": 133, "magnetic_order": "antiferromagnetic"}, "notes_on_the_results": {"notes": ["Every transition is moved up by 1.14 eV, which makes the least direct gap 2.74 eV, as in HSE06. The band gap in HSE06 is 2.70 eV, and without phonons nothing is absorbed between the two.", "The transition across r²SCAN+U's least direct gap is weak: its Kane energy 2|p|²/m is 0.06 eV, as a mean over polarisations. The first transition at that point whose mean Kane energy is 1 eV or more lies 1.77 eV higher.", "The polarisations' onsets lie close together: their spread, from where one reaches 1 per μm to where all do, is 0.07 eV.", "Up to 10 eV, the mean ε₂, smoothed by 0.1 eV, has a peak of 8.9 at 5.1 eV.", "The mean index rises by 0.2463 from 656 to 486 nm, for an Abbe number of 6.9, which doesn't count, since the crystal absorbs at or near those wavelengths.", "Sunlight (AM1.5G) offers 4.0 mA/cm² above the band gap of 2.70 eV, of which a film 500 nm thick on a mirror, with no reflection at its front, absorbs 3.6. With only the radiative loss of a perfect absorber with that gap, a film's efficiency would be 8.0%."]}, "run_times": {"this_property": ["HSE06 single point with band energies (48 atoms, 18 k-points, bands at 6 k-points, spin-polarised): 2.4 min on 32 vCPUs (AMD EPYC).", "r²SCAN+U single point with independent-particle optics (48 atoms, 90 k-points, 45-point k-mesh for the optics, 401 bands, k·p interpolation between the k-points, spin-polarised): 5.2 min on 16 vCPUs (AMD EPYC).", "r²SCAN+U single point with independent-particle optics (48 atoms, 90 k-points, 1 k-point for the optics, 124 empty bands, spin-polarised): 11 min on 16 vCPUs (AMD EPYC).", "Together these used 5.5 vCPU-hours."]}}